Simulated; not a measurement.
{"formula": "Hf2Al6Ge", "space_group": "C2/m", "property": "relaxed structure and formation energy", "method": {"name": "r²SCAN", "program": "dft", "known_error": "On alloys and other crystals with few anions or none in our tests, it missed measured formation enthalpies by 0.05 eV per atom and volumes by 1.5% on average. Its competing phases and elements may have used any of our builds. Put on one zero, their energies agreed within 0.13 meV per atom in nine of ten, but about one magnetic run in fifty ended in another state."}, "notes": ["A learned potential took the relaxation's first steps, and DFT finished it. No distortion of lower symmetry was looked for, except any that an order of spins or orbitals brings, so the crystal may be unstable against one.", "The values with spin–orbit coupling rest on a further run, with no atom moved. All the others leave it out.", "The hull is built from a list of measured and predicted phases of these elements, in the same method. Most of those were relaxed by a learned potential and then loosely by DFT, which in a few left the potential's cell as it was.", "In our tests the cohesive energies of 22 transition metals missed by 0.4 eV per atom on average, and a compound carries its elements' errors in proportion.", "The states at the Fermi level are averaged over about 0.1 eV.", "A label such as Al1 counts that element's sites, in the structure's order.", "The formation energy is relative to hcp Hf, fcc Al and diamond Ge.", "Our list of phases has no other structure of this formula, so none was compared."], "values": {"formation_energy_eV_per_atom": -0.276, "energy_above_hull_meV_per_atom": 114, "cohesive_energy_eV_per_atom": 4.52, "band_gap_eV": 0.0, "states_at_fermi_level_per_eV_per_atom": 0.43, "unenhanced_sommerfeld_coefficient_mJ_per_K2_per_mol_of_atoms": 1.02, "density_g_per_cm3": 6.34, "volume_Å3_per_atom": 17.2, "magnetic_order": "none", "formation_energy_with_spin_orbit_eV_per_atom": -0.276, "band_gap_with_spin_orbit_eV": 0.0, "states_at_fermi_level_with_spin_orbit_per_eV_per_atom": 0.43, "dimensions_of_bonding": 3, "is_polar": false, "nearest_neighbours_Å": {"Al–Al": 2.66, "Hf–Ge": 2.66}, "neighbours": {"Hf": "2 Ge at 2.66 Å, 9 Al (2 at 2.90, 4 at 2.94 and 3 at 2.96 Å) and 1 Hf at 3.32 Å", "Al1": "7 Al at 2.80 to 2.98 Å, 4 Hf (2 at 2.90 and 2 at 2.96 Å) and 1 Ge at 3.01 Å [cuboctahedron]", "Al2": "8 Al at 2.66 to 2.98 Å, 3 Hf (2 at 2.94 and 1 at 2.96 Å) and 1 Ge at 3.00 Å [cuboctahedron]", "Al3": "8 Al at 2.76 to 2.98 Å, 2 Hf at 2.94 Å and 2 Ge at 3.05 Å [cuboctahedron]", "Ge": "4 Hf at 2.66 Å and 8 Al (2 at 3.00, 2 at 3.01 and 4 at 3.05 Å) [cuboctahedron]"}, "shortest_distances_of_other_pairs_Å": {"Ge–Ge": 3.94}, "lowest_mixture_of_other_formulas": [{"formula": "HfAl3", "space_group": "I4/mmm", "share_of_atoms": 0.889, "formation_energy_eV_per_atom": -0.439, "structure_is_from": "the Materials Project"}, {"formula": "Ge", "share_of_atoms": 0.111}], "energy_above_that_mixture_meV_per_atom": 114}, "structure": {"cell": {"a": 13.181, "b": 3.936, "c": 6.409, "beta": 111.39}, "sites": [["Hf", "4i", 0.4476, 0, 0.699], ["Al", "4i", 0.1065, 0, 0.6575], ["Al", "4i", 0.2256, 0, 0.3501], ["Al", "4i", 0.3228, 0, 0.9964], ["Ge", "2a", 0, 0, 0]], "relaxed_in": "r²SCAN", "before_relaxation": {"source": "a calculated one from the Alexandria database", "space_group": "C2/m", "cell": {"a": 13.308, "b": 3.97, "c": 6.443, "beta": 111.62}, "sites": [["Hf", "4i", 0.447, 0, 0.6977], ["Al", "4i", 0.1058, 0, 0.6587], ["Al", "4i", 0.2251, 0, 0.3505], ["Al", "4i", 0.3227, 0, 0.9951], ["Ge", "2a", 0, 0, 0]]}}, "notes_on_the_results": {"notes": ["No lower state came from starting with parallel or opposed spins."]}, "run_times": {"relaxation_and_ground_state": ["The learned potential PET-MAD, first guess at the structure, which DFT may not use (9 atoms): 10 s on 4 vCPUs (AMD EPYC).", "r²SCAN single point, 5 runs (9 atoms): from 8 s (240 k-points, light settings) to 23 s (72 k-points, spin-polarised) on 4 vCPUs (Intel Xeon), summing to 59 s.", "r²SCAN single point, 8 runs: from 5 s (9 atoms, 225 k-points, spin-polarised, light settings) to 19 s (18 atoms, 120 k-points, spin-polarised, light settings) on 16 vCPUs, summing to 92 s.", "r²SCAN relaxation, 2 runs (9 atoms, 6 steps): 7 s (270 k-points) and 10 s (648 k-points) on 16 vCPUs (AMD EPYC).", "r²SCAN single point with band energies (9 atoms, 300 k-points, bands at 424 k-points): 9 s on 16 vCPUs (Intel Xeon).", "r²SCAN single point with density of states (9 atoms, 135 k-points, 1,080-point k-mesh for the density of states): 9 s on 16 vCPUs (Intel Xeon).", "r²SCAN+SOC single point with density of states (9 atoms, 135 k-points, 1,080-point k-mesh for the density of states): 25 s on 16 vCPUs (AMD EPYC).", "Together these used 45 vCPU-minutes."]}}